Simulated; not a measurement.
{"formula": "NdP", "space_group": "Fm-3m", "property": "plasma frequency and Fermi velocity", "method": {"name": "r²SCAN", "program": "Our DFT code and BoltzTraP2 26.3.1", "known_error": "In our tests on 28 metals, its plasma frequencies missed the measured ones by 13% in the median and were mostly too high, most of all in the magnets Fe and FeSn, at 1.7 and 2.6 times the measured."}, "notes": ["BoltzTraP2 interpolated the bands from 145 irreducible k-points. The sums over the Fermi surface are at 300 K, without spin–orbit coupling. The plasma frequency is Drude's, unscreened. All electrons are taken to have one mean free path λ, which isn't calculated. Correlations that make electrons heavier are left out.", "The remaining notes are on the crystal's structure and ground state.", "Nd is calculated as trivalent, with its 4f electrons held in the core, so their moment and levels are left out. Its PAW file is pslibrary's, regenerated with an added f projector that was set by agreement with VASP."], "structure": {"cell": {"a": 5.907}, "sites": [["Nd", "4a", 0, 0, 0], ["P", "4b", 0.5, 0.5, 0.5]], "relaxed_in": "r²SCAN", "starting_structure": "a measured one from the Crystallography Open Database"}, "values": {"plasma_frequency_eV": 1.82, "rms_fermi_velocity_1e5_m_per_s": 6.29, "resistivity_times_mean_free_path_1e-16_ohm_m2": 97.5}, "ground_state": {"method": "r²SCAN", "program": "our DFT code", "energy_above_hull_meV_per_atom": 0, "magnetic_order_without_4f_moments": "none"}, "run_times": {"this_property": ["Our DFT code, r²SCAN single point with band energies, 3 runs (2 atoms, 1,024 k-points): from 5 s (bands at 56 k-points) to 7 s (bands at 320 k-points) on 4 vCPUs (AMD EPYC), summing to 17 s.", "BoltzTraP2, band interpolation and Boltzmann transport, 2 runs (2 atoms, 4 bands): 10 s (56 irreducible k-points) and 10 s (145 irreducible k-points) on 4 vCPUs (Intel Xeon).", "Together these used 2.5 vCPU-minutes."]}}